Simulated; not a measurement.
{"material": "amorphous Si₅₆C₄₄ at 2.342 g/cm³", "nominal_atomic_percent": {"C": 44.0, "Si": 56.0}, "how_its_cells_were_made": "Learned potentials (NEPs) cooled 6 melts of about 100 atoms (starting temperature 3300 to 3700 K) at 29 to 500 K/ps, at the stated density. Of several coolings of each, the amorphous one of lowest energy was annealed by the learned potential PET-MAD. The amorphous ones were 5 from the NEP fitted to PBEsol. VASP, in r²SCAN+rVV10 without spin, then relaxed each glass's atoms at 0 K. Springs hindered gas molecules from forming while it was hot. The density is an input. So fast a quench leaves far more dangling bonds than a real film has, and the composition may really crystallise or unmix.", "remarks": ["Some of these results are doubtful; see the notes after them."], "cell": "Number 3 of 5. One cell's values scatter about the glass's.", "atoms_in_the_cell": {"C": 44, "Si": 56}, "structure": {"method": "A learned potential's quench, last relaxed in r²SCAN+rVV10 by our DFT code.", "cubic_cell_side_angstrom": 11.421, "positions_angstrom": {"C": [[3.77, 1.28, 0.8], [4.89, 7.49, 9.09], [5.36, 7.67, 4.43], [6.72, 10.2, 4.86], [8.92, 5.78, 8.03], [2.31, 2.16, 3.74], [10.76, 1.55, 5.27], [9.07, 2.62, 7.03], [11.21, 7.71, 6.67], [0.3, 6.52, 0.79], [9.4, 10.58, 7.17], [10.84, 1.97, 2.55], [6.32, 5.9, 2.0], [4.24, 9.68, 6.76], [1.89, 0.45, 9.76], [10.45, 8.1, 9.64], [7.91, 8.4, 2.75], [2.02, 9.06, 8.39], [10.32, 10.12, 4.01], [6.4, 0.76, 11.26], [7.89, 7.14, 11.17], [3.26, 7.33, 1.64], [5.48, 10.47, 2.15], [9.93, 5.14, 10.83], [9.03, 2.51, 0.54], [1.83, 0.45, 6.62], [1.24, 6.07, 9.07], [3.07, 6.79, 6.63], [1.02, 2.6, 0.51], [4.68, 4.53, 4.52], [10.76, 4.87, 5.54], [8.5, 7.68, 5.81], [8.67, 3.55, 4.0], [9.74, 9.44, 0.75], [1.65, 4.72, 2.9], [7.78, 9.82, 9.69], [6.19, 2.57, 2.06], [3.89, 9.67, 11.14], [7.41, 3.96, 4.3], [6.0, 5.68, 6.82], [1.09, 9.55, 0.05], [1.74, 9.16, 5.22], [8.33, 0.24, 2.64], [5.58, 1.64, 3.16]], "Si": [[10.87, 10.76, 11.26], [6.63, 8.53, 8.68], [10.12, 5.5, 1.27], [11.13, 8.28, 0.06], [6.82, 0.15, 9.52], [2.27, 10.05, 10.03], [5.64, 10.37, 7.81], [3.63, 8.2, 7.81], [10.27, 0.99, 7.02], [8.11, 6.76, 1.78], [3.79, 10.35, 3.09], [6.1, 4.24, 2.98], [2.71, 5.64, 8.09], [4.91, 11.15, 0.51], [9.22, 6.61, 9.82], [0.51, 7.78, 8.45], [7.45, 10.98, 6.47], [5.14, 5.6, 8.56], [4.9, 9.46, 5.01], [7.52, 6.83, 7.23], [4.63, 7.9, 10.91], [1.07, 0.87, 8.17], [9.59, 9.88, 9.13], [6.18, 3.99, 5.76], [2.41, 10.13, 6.68], [6.23, 6.21, 0.13], [8.96, 3.92, 8.29], [2.23, 1.5, 11.2], [1.12, 2.89, 2.39], [7.65, 1.44, 1.24], [5.05, 7.27, 2.52], [8.69, 3.71, 10.56], [2.86, 3.94, 4.27], [9.16, 9.82, 2.51], [6.17, 4.22, 10.34], [9.99, 6.3, 6.39], [9.97, 0.71, 3.71], [7.25, 8.34, 4.5], [5.35, 2.31, 0.35], [6.56, 0.02, 3.36], [9.57, 3.36, 2.29], [9.9, 9.08, 5.99], [0.71, 10.27, 4.32], [1.21, 1.05, 4.96], [3.77, 1.26, 2.85], [2.72, 9.17, 1.21], [9.91, 3.24, 5.41], [4.69, 6.26, 5.52], [6.4, 8.98, 1.67], [1.85, 6.19, 1.82], [0.34, 5.48, 10.57], [0.95, 5.24, 4.75], [7.27, 1.9, 7.12], [10.8, 1.67, 0.68], [1.45, 7.41, 5.67], [7.99, 9.02, 11.36]]}}, "density": {"method": "It's an input.", "g_per_cm3": 2.34}, "pressure": {"method": "The static pressure at that density, in r²SCAN+rVV10 by our DFT code.", "known_error": "It was within 1.5 GPa of VASP's in 19 films. It depends on the quench, and isn't a prediction of a deposited film's stress.", "caution": "Some of these results are doubtful; see the notes after them.", "gpa": -10.8, "notes_on_the_results": {"caution": ["At this density the quenched network is strongly stretched, so the values below aren't those of a film that is free of stress."]}}, "thermal_conductivity": {"method": "Calculated by the harmonic theory of Allen and Feldman, in r²SCAN+rVV10 without spin, by our plane-wave PAW DFT code. That relaxed the cell's atoms again at its volume, to 0.003 eV/Å, and found its force constants by perturbation theory, at 500 eV and the k-point (¼, ¼, ¼). They were interpolated to 4×4×4 wavevectors. The long-ranged forces of the Born charges are left out in this cell, where the filled and empty levels at that k-point, which may be a defect's, lie within 0.5 eV, and the levels there are smeared by 0.05 eV. A mode's diffusivity sums its couplings to the others by the heat flux, and we gave that sum's delta function a Gaussian's standard deviation of 1.5 meV, which is four spacings of the lower half of the modes. The modes have Bose–Einstein statistics, and the structure is frozen at every temperature. Anharmonicity, the long free paths of sound waves, any electrons' heat and a film's interfaces are left out.", "known_error": "It failed its check, and can read far too low. For 17 films of silicon nitride, silicon and carbon at room temperature, it gave a median 0.7 of the measured value, and 0.4 to 1.0 for eight in ten. It told them apart no better than one constant does. Hydrogenated silicon came out at a third of the measured value, and a bulk diamond-like carbon at under a tenth. Three carbon films read 0.8 to 1.5 at room temperature, and 0.4 to 0.9 at 100 K.", "cautions": ["Some of these results are doubtful; see the notes after them."], "at_300_k_w_per_m_k": 0.95, "along_x_y_and_z_at_300_k_w_per_m_k": [1.03, 0.871, 0.949], "by_temperature_w_per_m_k": {"100 K": 0.427, "150 K": 0.647, "200 K": 0.792, "250 K": 0.887, "300 K": 0.95, "400 K": 1.03, "500 K": 1.07, "600 K": 1.09}, "notes_on_the_results": {"cautions": ["In this cell, halving or doubling the Gaussian changes the value at 100 K by 18%."]}}, "notes_on_the_results": {"remarks": ["1 of the 6 melts ended with crystallites or stacked layers, and is left out.", "The cells that count have small voids, as 4% of their volume lies over 2.5 Å from any atom."]}, "run_times": ["r²SCAN+rVV10 relaxation, perturbation theory and Allen–Feldman sums in our DFT code (100 atoms): 571 s on 16 vCPUs (AMD EPYC)."]}